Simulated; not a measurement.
{"property": "core-level binding energies and their shifts (XPS)", "surface": "bare Mo(110)", "species": "Sn(NMe2)4 (tetrakis(dimethylamido)tin), adsorbed whole. 2 of its N are each bonded to 1 Mo of the surface; its Sn is bonded to 2 Mo of the surface.", "structure_from": "r²SCAN+rVV10 in our DFT code relaxed it, after a search with a learned potential. It's the lowest structure found in which the adsorbate stays whole, but the search also met a lower product of a reaction. In that functional it lies at -3.77 eV from the clean slab and the free adsorbate.", "series": ["Core levels after adsorption of the compounds M(NMe2)4 on bare Mo(110), changing the central atom M", "Core levels after adsorption of Sn(NMe2)4 on the close-packed faces of bare metals, changing the metal", "Core levels after adsorption of Sn(NMe2)4 on the metals, nitrides and oxides that meet in selective deposition, changing the surface"], "slab": "The slab was cut from the bulk crystal, with 4 atomic layers. The lowest 2 are held at the bulk's places. Here its cell has 64 Mo, Sn, 8 C, 4 N and 24 H in all, on 1.12 nm², which makes 0.89 of the added species per nm².", "definition": "A binding energy is the energy that takes one electron out of that atom's core shell, with the other electrons relaxed and the nuclei held, as in the main line of an X-ray photoelectron spectrum (XPS). It counts from the Fermi level. For a shift from a gas, the clean face's work function is added. A shift is this line less the other, so that a positive one is a higher binding energy. Its initial-state part is the change in the depth of the shell's Kohn–Sham level without a hole, and its final-state part is the rest, which is negative where the hole is better screened. Satellites, multiplets and vibrations are left out.", "method": "Plane-wave PAW DFT in VASP 6.6.1, in r²SCAN, RPBE and PBEsol, all on that one structure, with a cutoff of 450 eV, real-space projectors, Gaussian smearing of 0.15 eV, a Γ-centred 3×3 mesh, and the Coulomb kernel cut off across the vacuum. The PAW files are Mo_sv, Sn_d, C, N_GW and H. Each energy is the difference of two self-consistent total energies, with and without the hole (ΔSCF). The hole is spherical and has no spin, and the rest of the core is frozen. The runs have no spin. The electron goes to the Fermi level. Our own classical correction, for a charge and its mirror image with the calculated dipole, takes out the repulsion of the hole's periodic images. Charges are Bader's, from critic2, and count the hole's own. They're only a rough guide to a shift, since a hole makes its atom's basin swell, and the border between two atoms of one element moves easily. So a species' gain of Bader electrons overstates what the hole draws from the slab, most of all where its atom is bonded to the surface. A bond here is a distance within about 0.4 Å of the sum of two covalent radii.", "scale": "The calculation gives only differences, so each functional is made to match one measured line of each element, which no shift depends on: Sn 3d5/2 at 484.9 eV from the Fermi level in white tin (as given by the X-Ray Data Booklet); N 1s at 405.52 eV in NH3 gas (as given by Jana and Herbert, 2023); C 1s at 290.84 eV in CH4 gas (as given by Wang and Chong, 2025); Mo 3d5/2 at 227.9 eV from the Fermi level in molybdenum (as given by the X-Ray Data Booklet).", "known_errors": "Our lab check was on faces of metals, clean and with atoms or small molecules. r²SCAN missed 19 measured shifts of the substrate's own top atoms by 0.07 eV on average, or 20% of their mean size (RPBE by 0.06 eV and PBEsol by 0.06 eV), and by 0.1 at most, and had the right sign in 15 of the 15 of 0.2 eV or more. It missed 34 binding energies by 0.20 eV on average, or 0.05% (RPBE by 0.26 eV and PBEsol by 0.27 eV), and by 0.7 at most. In a change of those from one species or surface to another it missed by 0.29 eV, or 23% of the changes' mean size. That met our own marks. It had no case like this one, with such a species on this sort of substrate, so these values' errors may be larger. The scale of Sn is set in a metallic crystal, and carries over to other materials less well. On such scales r²SCAN's binding energies of gases were off from measurements by -0.1 to +0.1 eV for Sn, -1.2 to -0.3 eV for Ti, -1.1 to -0.3 eV for Cr, +0.3 to +0.4 eV for Fe and +0.2 to +0.9 eV for Co (at most 0.3%), and no other element was tested. A distance between such a line and another element's has that error too, and shifts between like compounds should be surer. On the molecules by which we chose the PAW files, r²SCAN's shifts differed on average from those of all-electron PySCF, whose whole core relaxes, by 0.03 eV for Sn (1%; 5 molecules; 0.17 eV in the final-state part alone), 0.04 eV for N (1%; 8 molecules; 0.02 eV in the final-state part alone), 0.05 eV for C (1%; 10 molecules; 0.03 eV in the final-state part alone) and 0.17 eV for Mo (3%; 4 molecules; 0.04 eV in the final-state part alone). In tests on Al, Cu or Ru, a line moved by 0.02 eV on average and 0.07 at most with the holes twice as far apart, at the same coverage (6 holes, in PBEsol); by 0.01 eV on average and 0.02 at most with a finer k-mesh (6 holes, in PBEsol); by 0.04 eV on average and 0.14 at most with a cutoff of 600 eV and exact projectors (6 holes, in r²SCAN). At the top of a tall species the holes' distance moved one by 0.11 eV. No thicker slab of a metal was tested. No shift of a surface species from a free molecule was checked against measurements, and such a one also has the error of the face's vacuum level. The lines are for this coverage, and include the field of the species in the other cells. In three PBEsol tests outside metals, a quarter of the coverage moved a line by 0.14 to 0.37 eV, or 14 to 27% of the species' change to the vacuum level. A line also depends on its structure: bonds 0.02 Å shorter moved one molecule's Hf 4f by 0.22 eV.", "substrate": {"about": "Its own lines are of a hole in a supercell of 64 atoms of the bulk crystal, at the slab's calculated lattice. The scales' crystals have lattices of their own, so even a pure metal's line can differ a little from the one that sets its scale.", "binding_energy_eV": {"Mo 3d5/2": {"r²SCAN": 227.9, "RPBE": 227.9, "PBEsol": 227.9}}, "clean_face's_work_function_eV": {"r²SCAN": 4.63, "RPBE": 4.45, "PBEsol": 4.74}, "work_function_with_the_species_in_r²SCAN_eV": 3.67}, "lines": [{"line": "Sn 3d5/2", "atom": "Sn1", "which_is": "Sn in Sn(NMe2)4, bonded to 4 N, and to 2 Mo of the surface", "atoms_like_it_with_itself": 1, "bond_lengths_ang": {"N": [2.07, 2.07, 2.3, 2.31], "surface Mo": [2.91, 2.91]}, "height_over_the_clean_face's_outermost_heavy_atom_ang": 2.6, "binding_energy_eV": {"r²SCAN": 485.49, "RPBE": 485.43, "PBEsol": 485.38}, "shifts": [{"from": "free Sn(NMe2)4's Sn bonded to 4 N", "eV": {"r²SCAN": -1.35, "RPBE": -1.45, "PBEsol": -1.21}, "initial-state_part_in_r²SCAN_eV": 0.96, "final-state_part_in_r²SCAN_eV": -2.31}], "in_r²SCAN": {"bader_charge_without_and_with_the_hole_e": [1.44, 1.47], "species'_gain_of_bader_electrons_with_the_hole": 0.9, "correction_for_the_hole's_images_already_included_eV": -0.01}}, {"line": "N 1s", "atom": "N2", "which_is": "N in Sn(NMe2)4, bonded to 2 C and Sn, and to Mo of the surface", "atoms_like_it_with_itself": 2, "bond_lengths_ang": {"C": [1.45, 1.45], "Sn": [2.3], "surface Mo": [2.22]}, "height_over_the_clean_face's_outermost_heavy_atom_ang": 2.3, "binding_energy_eV": {"r²SCAN": 398.04, "RPBE": 398.07, "PBEsol": 398.22}, "shifts": [{"from": "free Sn(NMe2)4's N bonded to 2 C and Sn", "eV": {"r²SCAN": -0.7, "RPBE": -0.8, "PBEsol": -0.59}, "initial-state_part_in_r²SCAN_eV": 1.71, "final-state_part_in_r²SCAN_eV": -2.41}], "in_r²SCAN": {"bader_charge_without_and_with_the_hole_e": [-1.28, -1.22], "species'_gain_of_bader_electrons_with_the_hole": 0.66, "correction_for_the_hole's_images_already_included_eV": -0.01}}, {"line": "C 1s", "atom": "C3", "which_is": "C in Sn(NMe2)4, bonded to 3 H and N", "atoms_like_it_with_itself": 4, "bond_lengths_ang": {"H": [1.09, 1.1, 1.1], "N": [1.45]}, "height_over_the_clean_face's_outermost_heavy_atom_ang": 5.1, "doubt": "With a hole in every cell the work function is under 2 eV, so the species probably draws too many electrons. In one such test, putting the holes twice as far apart cut those by 30%, and the line by 0.11 eV. The hole draws much of an electron from the slab, although it lies over 4 Å above the surface. That state may be weak in a spectrum, whose main line would then lie higher.", "binding_energy_eV": {"r²SCAN": 285.64, "RPBE": 285.62, "PBEsol": 285.58}, "shifts": [{"from": "free Sn(NMe2)4's C bonded to 3 H and N", "eV": {"r²SCAN": -0.69, "RPBE": -0.82, "PBEsol": -0.63}, "initial-state_part_in_r²SCAN_eV": 0.81, "final-state_part_in_r²SCAN_eV": -1.5}], "in_r²SCAN": {"bader_charge_without_and_with_the_hole_e": [0.41, -0.75], "species'_gain_of_bader_electrons_with_the_hole": 0.63, "correction_for_the_hole's_images_already_included_eV": -0.17}}, {"line": "C 1s", "atom": "C4", "which_is": "C in Sn(NMe2)4, bonded to 3 H and N", "atoms_like_it_with_itself": 4, "bond_lengths_ang": {"H": [1.1, 1.1, 1.11], "N": [1.45]}, "height_over_the_clean_face's_outermost_heavy_atom_ang": 2.8, "binding_energy_eV": {"r²SCAN": 285.32, "RPBE": 285.27, "PBEsol": 285.23}, "shifts": [{"from": "free Sn(NMe2)4's C bonded to 3 H and N", "eV": {"r²SCAN": -1.01, "RPBE": -1.18, "PBEsol": -0.98}, "initial-state_part_in_r²SCAN_eV": 1.49, "final-state_part_in_r²SCAN_eV": -2.5}], "in_r²SCAN": {"bader_charge_without_and_with_the_hole_e": [0.32, -0.8], "species'_gain_of_bader_electrons_with_the_hole": 0.56, "range_of_the_like_atoms'_initial-state_shifts_from_this_one_eV": [-0.01, 0.13], "correction_for_the_hole's_images_already_included_eV": -0.01}}, {"line": "N 1s", "atom": "N5", "which_is": "N in Sn(NMe2)4, bonded to 2 C and Sn", "atoms_like_it_with_itself": 2, "bond_lengths_ang": {"C": [1.44, 1.45], "Sn": [2.07]}, "height_over_the_clean_face's_outermost_heavy_atom_ang": 3.9, "binding_energy_eV": {"r²SCAN": 397.64, "RPBE": 397.64, "PBEsol": 397.79}, "shifts": [{"from": "free Sn(NMe2)4's N bonded to 2 C and Sn", "eV": {"r²SCAN": -1.1, "RPBE": -1.23, "PBEsol": -1.02}, "initial-state_part_in_r²SCAN_eV": 0.69, "final-state_part_in_r²SCAN_eV": -1.79}], "in_r²SCAN": {"bader_charge_without_and_with_the_hole_e": [-1.28, -1.2], "species'_gain_of_bader_electrons_with_the_hole": 0.66, "correction_for_the_hole's_images_already_included_eV": -0.07}}, {"line": "Mo 3d5/2", "atom": "Mo6", "which_is": "surface Mo bonded to 10 Mo, and to N and Sn of the species", "atoms_like_it_with_itself": 2, "bond_lengths_ang": {"Mo": "2.73 to 3.31", "species N": [2.22], "species Sn": [2.91]}, "height_over_the_clean_face's_outermost_heavy_atom_ang": 0.2, "binding_energy_eV": {"r²SCAN": 227.86, "RPBE": 227.83, "PBEsol": 227.84}, "shifts": [{"from": "the substrate's own line", "eV": {"r²SCAN": -0.04, "RPBE": -0.06, "PBEsol": -0.05}, "initial-state_part_in_r²SCAN_eV": 0.11, "final-state_part_in_r²SCAN_eV": -0.15}], "in_r²SCAN": {"bader_charge_without_and_with_the_hole_e": [0.25, -0.2], "correction_for_the_hole's_images_already_included_eV": 0.0}}], "agreement_of_the_functionals": {"shifts_whose_sign_they_agree_on": 5, "shifts_whose_sign_they_disagree_on": 0, "other_shifts_within_0.1_eV_of_zero_in_one_or_more": 1, "their_mean_span": "0.18 eV, or 22% of the shifts' mean size"}, "clean_face's_top_atoms'_binding_energies_in_r²SCAN_eV": ["Mo bonded to 10 Mo, 0.0 Å deep: 227.71", "Mo bonded to 14 Mo, 2.1 Å deep: 228.03"], "structure": {"about": "In Å, with z along the outward normal. The atoms with lines are numbered, and the rest of the species and the slab's nearest atoms follow.", "cell_ang": [[10.891, 0.0, 0.0], [-3.63, 10.268, 0.0], [0.0, 0.0, 23.0]], "atoms": ["Sn1 0.00 0.00 0.00", "N2 -1.47 -1.76 -0.27", "C3 1.60 -0.28 2.58", "C4 1.12 3.06 0.27", "N5 -1.17 0.99 1.39", "Mo6 0.95 1.36 -2.39", "N 1.47 1.76 -0.27", "C 2.82 1.43 0.11", "H 0.13 3.39 -0.08", "H 1.85 3.83 -0.03", "H 1.08 3.04 1.37", "H 3.05 1.73 1.14", "H 3.58 2.03 -0.49", "H 3.02 0.36 0.00", "C 2.05 -2.08 1.09", "N 1.17 -0.99 1.39", "H 1.80 -2.55 0.13", "H 2.01 -2.86 1.86", "H 3.11 -1.77 1.01", "H 2.68 -0.03 2.54", "H 1.04 0.65 2.71", "H 1.45 -0.89 3.48", "C -2.82 -1.43 0.10", "C -1.12 -3.06 0.27", "H -3.58 -2.03 -0.50", "H -3.06 -1.73 1.13", "H -3.02 -0.36 0.00", "H -1.85 -3.83 -0.03", "H -1.09 -3.04 1.37", "H -0.13 -3.38 -0.07", "C -2.05 2.08 1.08", "C -1.61 0.28 2.57", "H -1.80 2.55 0.12", "H -2.01 2.87 1.85", "H -3.11 1.77 1.00", "H -1.05 -0.65 2.70", "H -2.69 0.03 2.53", "H -1.46 0.89 3.47", "Mo -3.69 -1.27 -2.52", "Mo 3.69 1.28 -2.52", "Mo -0.95 -1.35 -2.39", "Mo 7.28 6.37 -2.55", "Mo -0.02 3.90 -2.55", "Mo -1.78 1.29 -2.56", "Mo 1.82 2.57 -4.69", "Mo 4.52 6.38 -2.62", "Mo 2.74 3.89 -2.62", "Mo 1.78 -1.28 -2.56", "Mo 0.00 0.00 -4.73", "Mo 8.16 3.85 -2.56", "Mo -0.91 6.42 -2.56", "Mo -0.89 2.55 -4.67", "Mo 2.70 0.02 -4.67", "Mo 5.47 3.84 -2.57", "Mo -5.48 -3.83 -2.57", "Mo 6.36 1.30 -2.57", "Mo -6.36 -1.30 -2.57"]}, "run_times": ["the ground state of a slab in VASP, in PBEsol and then RPBE and then r²SCAN (101 atoms): 3,905 s on 16 vCPUs (AMD EPYC).", "a core hole of a slab in VASP, in PBEsol and then RPBE and then r²SCAN, 6 runs (101 atoms): 3,181 to 4,401 s each on 16 vCPUs (AMD EPYC, Intel Xeon)."]}